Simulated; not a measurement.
{"formula": "C12H14AgF6N6P", "space_group": "C2/c", "property": "effective masses", "method": {"name": "r²SCAN+rVV10 without spin–orbit coupling or phonons, as the bare bands' conductivity masses, averaged over each edge's carriers at 300 K", "program": "The DFT code and BoltzTraP2 26.3.1"}, "notes": ["A carrier's mass is the harmonic mean over directions.", "The distance to the next band is the least at one k-point, among the states within 0.1 eV of the edge.", "Values are capped at 50 mₑ. A heavier mass is only rough, and the interpolation's noise can make it far too light.", "Coordinates of k are in the reciprocal axes of the conventional cell.", "The remaining notes are on the crystal's structure and ground state.", "r²SCAN+rVV10 puts Cu's and Ag's filled d levels too high, so such a compound's gap is typically 0.6 to 1.1 eV too narrow, and can close."], "caution": "Some of these results are doubtful; see the notes after them.", "values": {"electron_mass_mₑ": 5.1, "electron_masses_by_direction_mₑ": {"along b": 1.8, "along a": "over 50", "normal to the ab plane": "over 50"}, "electron_density_of_states_mass_mₑ": 9.0, "effective_density_of_conduction_states_at_300_K_per_cm3": 6.7e+20, "conduction_bottom_at": "zone-boundary point k = (0.5, 0.5, −0.5)", "distance_to_the_next_conduction_band_eV": 0.0, "hole_mass_mₑ": 5.3, "hole_masses_by_direction_mₑ": {"along a": 2.1, "along b": 12, "normal to the ab plane": "over 50"}, "hole_density_of_states_mass_mₑ": 6.8, "effective_density_of_valence_states_at_300_K_per_cm3": 4.5e+20, "valence_top_at": "Γ", "distance_to_the_next_valence_band_eV": 0.0}, "structure": {"cell": {"a": 15.405, "b": 6.418, "c": 15.743, "beta": 106.89}, "sites": [["Ag", "4c", 0.25, 0.25, 0], ["C", "8f", 0.0322, 0.0575, 0.4277], ["C", "8f", 0.0562, 0.1459, 0.0621], ["C", "8f", 0.1524, 0.1563, 0.5619], ["C", "8f", 0.1632, 0.3513, 0.5248], ["C", "8f", 0.2227, 0.0644, 0.3485], ["C", "8f", 0.2363, 0.2546, 0.3125], ["P", "4e", 0, 0.5687, 0.25], ["N", "8f", 0.0949, 0.0073, 0.5143], ["N", "8f", 0.2028, 0.1074, 0.6444], ["N", "8f", 0.2256, 0.4856, 0.5696], ["H", "8f", 0.0174, 0.0873, 0.8901], ["H", "8f", 0.0438, 0.2899, 0.0232], ["H", "8f", 0.063, 0.1622, 0.3906], ["H", "8f", 0.1041, 0.1779, 0.1264], ["H", "8f", 0.1227, 0.3998, 0.4596], ["H", "8f", 0.1722, 0.0467, 0.8131], ["H", "8f", 0.1955, 0.2975, 0.2463], ["F", "4e", 0, 0.317, 0.25], ["F", "4e", 0, 0.8202, 0.25], ["F", "8f", 0.0559, 0.4323, 0.6774], ["F", "8f", 0.0947, 0.4298, 0.8298]], "relaxed_in": "r²SCAN+rVV10", "starting_structure": "a measured one from the Crystallography Open Database"}, "ground_state": {"method": "r²SCAN+rVV10", "program": "dft", "energy_above_hull_meV_per_atom": 222, "magnetic_order": "none"}, "notes_on_the_results": {"notes": ["Electrons, whose edge lies at the zone-boundary point k = (0.5, 0.5, −0.5): 1.77 mₑ along b, 60 along a and 2600 normal to the ab plane, with a harmonic mean of 5.15. Their density-of-states mass, with all bands and valleys, is 8.97 mₑ. At the edge's own wavevector, the next band lies 0.03 eV higher. Among the states within 0.1 eV of the edge, that vertical distance falls to zero.", "Holes, whose edge lies at Γ: 2.13 mₑ along a, 12.2 along b and 110 normal to the ab plane, with a harmonic mean of 5.34. Their density-of-states mass, with all bands and valleys, is 6.83 mₑ. At the edge's own wavevector, the next band lies 0.03 eV lower. Among the states within 0.1 eV of the edge, that vertical distance falls to zero.", "The remaining notes are on the crystal's structure and ground state.", "Its volume ends 5% smaller than in the measured structure from which it began. The calculation leaves out thermal and zero-point expansion."], "on_the_method": {"known_error": "We have no test on bands as narrow as its electrons' and holes', whose masses depend strongly on the functional, and whose real carriers often hop as small polarons."}}, "run_times": {"this_property": ["r²SCAN+rVV10 single point with band energies, 5 runs (80 atoms, 15 k-points): from 22 s (bands at 31 k-points) to 2.6 min (bands at 320 k-points) on 16 vCPUs (AMD EPYC), summing to 6.4 min.", "BoltzTraP2, band interpolation and Boltzmann transport (80 atoms, 7 bands, 235 irreducible k-points): 3 s on 4 vCPUs (AMD EPYC).", "Together these used 1.7 vCPU-hours."]}}